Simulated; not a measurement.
{"film": "amorphous In–Zn oxide (In:Zn = 2:1)", "defect": "an oxygen vacancy", "method": "Plane-wave PAW DFT in VASP 6.6.1, with the potentials In_d, Ga_d_GW, Zn, O and H, at 450 eV, in a periodic amorphous cell of about 72 metal atoms, made self-consistent at the one k-point (¼, ¼, ¼). Each run begins with a rough one in PBEsol, which in a charged cell gives a BRMIX warning, as it starts from neutral atoms. Every run is a single point at a structure that r²SCAN relaxed in our DFT code, in a cell that a learned potential had quenched. A defect's structure is a minimum from a search about one site. It needn't be the lowest there, nor its charge the stable one. The cell has one defect for about 100 O, and a uniform background cancels any charge. Its O are matched to the perfect film's by the least movement, which also names any vacant site, and a distance from the defect is from the nearest of that site and its H. r²SCAN and LAK are meta-GGAs, and HSE06 is a screened hybrid. A hyperfine coupling, as ESR or ENDOR sees it, is between the cell's one unpaired electron and a nucleus, with the atoms at rest, scalar relativity and no spin–orbit coupling. It has an isotropic (Fermi contact) part and a dipolar one, and its principal values include both. The core's polarisation is included for O, and left out for the metals. The nuclear g-factors are 5.586 for ¹H, −0.758 for ¹⁷O, 1.231 for ¹¹⁵In, 1.344 for ⁶⁹Ga and 0.350 for ⁶⁷Zn, from PySCF's table. An atom's spin is that within its own sphere, so the atoms' spins add up to less than one, and H's small sphere holds only about 37% of a neutral H atom's. The spread is the share of the atoms over which the spin lies, by the participation ratio of their spins' sizes. The pattern's standard deviation is that in field of all the ESR lines together, resolved splittings included, from the couplings of all the cell's In, Ga and H, taken as those isotopes, over all directions, at a g of 2 and in a much greater field. It isn't one line's width, and where one nucleus gives most of it, ESR may see separate lines. In, Ga and Zn count as bonded to O within 2.65, 2.35 and 2.5 Å, and to H within 2.45, 2.2 and 2.25, and H to O within 1.3.", "film's_making": "The film is modelled by 8 cubic, periodic and stoichiometric cells of 168 atoms, with no surface and no hydrogen of their own. A learned potential cooled each from a melt, at 30 K/ps from 1,900 to 700 K, at no pressure. Most compositions were cooled more slowly, but those like this one then tend to crystallise. r²SCAN relaxed the cells to zero pressure, though a cube keeps a shear stress of about 1 GPa, and aged them: it put a vacancy (neutral, and +2) or a proton at each O, or a hydride beside each metal atom, relaxed, undid that and relaxed again, and kept any form that was over 0.04 eV lower with no O–O or metal–metal bond. A wider search can still find lower ones. A sputtered or ALD film isn't made so, and its structure may differ.", "known_errors": "Such a form is almost never the stable one, and many sites have none. Of about 2,100, 99% lay over the mean of the two neighbouring charges in HSE06, and a neutral H atom by 1.7 to 3.2 eV. In eight small radicals in r²SCAN, each element's largest principal values were on average within 3% of those of PySCF with all electrons. In another, whose spin lies in a p orbital of O, r²SCAN's isotropic part there was 50% too large, and HSE06's 4%. At a Zn with spin in its d shell, the core's term that is left out can exceed the isotropic coupling. In six defects' cells in r²SCAN, four k-points moved the largest isotropic coupling by at most 3%, though in three the gap closed, so a larger cell, which wasn't tried, might not hold the electron so. LAK's and HSE06's values are at r²SCAN's structure, and would differ at their own. No second code has repeated a film.", "lab_check": "Against the largest principal values at ten nuclei, of interstitial Zn in ZnSe, H in CaF₂, muonium in MgO and the radicals ZnH, GaO and InO, HSE06's median miss was 5%, with eight within 30%, which passes our bars of 15% and three quarters. r²SCAN's was 5%, and LAK's 6%. But the only Ga and In among them, in GaO and InO, were 46 and 68% too small in HSE06, 30 and 44% in r²SCAN, and 10 and 12% in LAK. We found no measured coupling of a vacancy, or in a film.", "series": "Hyperfine couplings: oxygen vacancies in amorphous In–Zn oxide (In:Zn = 2:1)", "cell": {"name": "cell 1, site 108", "atoms_with_no_defect": "In48 Zn24 O96", "side_Å": 13.05, "film's_density_g/cm³": 6.48}, "charge": "+1", "metals_about_the_vacant_site_in_the_perfect_film": "In2Zn2", "atoms_within_4_Å_of_the_defect_or_described_below,_by_their_numbers_in_this_cell,_xyz_in_Å": "the vacant site: 0.00 0.00 0.00; In 45: -0.02 -0.49 -1.70; O 93: 1.89 -0.40 -0.92; Zn 66: -2.01 1.12 -0.33; Zn 69: 0.17 -1.42 2.13; In 30: 2.12 1.54 -0.18; O 160: 1.03 2.21 1.38; O 97: -1.59 2.10 1.38; O 165: -1.27 -2.22 -1.58; O 157: -1.54 -2.12 1.57; O 164: -1.05 2.65 -1.24; O 88: 1.72 -2.22 1.40; O 150: -3.18 -0.29 0.37; Zn 51: -0.36 1.60 2.87; Zn 55: -2.62 -2.07 -0.20; Zn 65: -0.36 3.39 0.49; O 132: -0.37 -0.24 3.50; In 19: 3.39 -1.34 0.39; O 130: -0.22 -0.87 -3.76; Zn 56: 0.28 2.84 -2.62; O 92: 3.72 0.81 0.92; O 143: 2.03 3.06 -1.56; In 27: 1.04 -2.39 -4.78", "about_this_form": ["In r²SCAN this form's highest filled level lies over the conduction edge or within 0.6 eV of it, so in a larger cell the band may take its electrons."], "electrons": "one more than O²⁻, OH⁻, H⁻ and H₂ need", "energy_over_the_mean_of_the_two_neighbouring_charges'_forms_in_HSE06_in_dft,_which_is_positive_if_this_form_is_never_the_stable_one_eV": 0.96, "spin's_spread": {"r²SCAN": 0.044, "LAK": 0.04, "HSE06": 0.035}, "atom_with_the_most_spin_in_its_sphere": {"r²SCAN": "In 45", "LAK": "In 45", "HSE06": "In 45"}, "nuclei,_which_are_any_H_and_the_atoms_with_the_most_spin_or_contact_density": [{"nucleus": "¹¹⁵In of atom 45", "neighbours": "O at 2.07, 2.10 and 2.14 Å; nearest metal Zn at 2.90 Å", "from_the_defect_Å": 1.77, "in_the_perfect_film": "O at 2.09, 2.12, 2.13, 2.17 and 2.19 Å; nearest metal Zn at 3.09 Å", "moved_from_there_Å": 0.97, "spin_in_s,_p_and_d": {"r²SCAN": "0.130 0.078 0.004", "LAK": "0.143 0.089 0.000", "HSE06": "0.159 0.080 0.007"}, "isotropic_coupling_MHz": {"r²SCAN": 4116, "LAK": 4408, "HSE06": 4516}, "principal_values_MHz": {"r²SCAN": [4033, 4037, 4277], "LAK": [4315, 4316, 4595], "HSE06": [4425, 4427, 4697]}}, {"nucleus": "¹⁷O of atom 164", "neighbours_(and_how_many_O_each_metal_has)": "Zn at 1.93 Å (4 O), Zn at 2.00 Å (4 O), Zn at 2.02 Å (4 O), In at 2.33 Å (6 O)", "from_the_defect_Å": 3.11, "in_the_perfect_film": "Zn at 1.93 Å (4 O), Zn at 2.03 Å (4 O), Zn at 2.05 Å (4 O), In at 2.22 Å (6 O)", "moved_from_there_Å": 0.09, "spin_in_s,_p_and_d": {"r²SCAN": "0.006 0.089 0.000", "LAK": "0.007 0.090 0.000", "HSE06": "0.007 0.085 0.000"}, "isotropic_coupling_MHz": {"r²SCAN": -52.7, "LAK": -57.8, "HSE06": -52.3}, "principal_values_MHz": {"r²SCAN": [-35.6, -35.9, -86.5], "LAK": [-42.0, -42.0, -89.5], "HSE06": [-35.7, -35.9, -85.4]}}, {"nucleus": "¹⁷O of atom 93", "neighbours_(and_how_many_O_each_metal_has)": "In at 2.07 Å (3 O), In at 2.09 Å (4 O), In at 2.20 Å (6 O)", "from_the_defect_Å": 2.14, "in_the_perfect_film": "In at 2.09 Å (5 O), In at 2.12 Å (5 O), In at 2.13 Å (6 O)", "moved_from_there_Å": 0.57, "spin_in_s,_p_and_d": {"r²SCAN": "0.008 0.079 0.000", "LAK": "0.008 0.086 0.000", "HSE06": "0.009 0.082 0.000"}, "isotropic_coupling_MHz": {"r²SCAN": -67, "LAK": -68, "HSE06": -71}, "principal_values_MHz": {"r²SCAN": [-52, -53, -98], "LAK": [-53, -54, -98], "HSE06": [-54, -55, -104]}}, {"nucleus": "⁶⁷Zn of atom 66", "neighbours": "O at 1.96, 2.02, 2.02 and 2.20 Å; nearest metal Zn at 2.81 Å", "from_the_defect_Å": 2.32, "in_the_perfect_film": "O at 1.95, 1.96, 1.99 and 2.05 Å; nearest metal Zn at 2.84 Å", "moved_from_there_Å": 0.42, "spin_in_s,_p_and_d": {"r²SCAN": "0.001 0.015 0.027", "LAK": "0.000 0.017 0.026", "HSE06": "0.003 0.017 0.022"}, "isotropic_coupling_MHz": {"r²SCAN": 1.5, "LAK": -4.6, "HSE06": 8.8}, "principal_values_MHz": {"r²SCAN": [1.0, -7.3, 11.0], "LAK": [-6.1, 6.2, -13.8], "HSE06": [0.6, 7.2, 18.5]}}, {"nucleus": "¹¹⁵In of atom 19", "neighbours": "O at 2.07, 2.15, 2.20, 2.20, 2.24 and 2.29 Å; nearest metal In at 3.00 Å", "from_the_defect_Å": 3.66, "in_the_perfect_film": "O at 2.03, 2.13, 2.18, 2.22, 2.28 and 2.32 Å; nearest metal In at 2.94 Å", "moved_from_there_Å": 0.14, "spin_in_s,_p_and_d": {"r²SCAN": "0.004 0.003 0.002", "LAK": "0.003 0.003 0.001", "HSE06": "0.004 0.003 0.002"}, "isotropic_coupling_MHz": {"r²SCAN": 117, "LAK": 93, "HSE06": 107}, "principal_values_MHz": {"r²SCAN": [113, 113, 125], "LAK": [89, 89, 102], "HSE06": [103, 103, 117]}}, {"nucleus": "¹¹⁵In of atom 30", "neighbours": "O at 2.02, 2.06, 2.07 and 2.09 Å; nearest metal Zn at 3.16 Å", "from_the_defect_Å": 2.63, "in_the_perfect_film": "O at 2.05, 2.11, 2.12, 2.14 and 2.20 Å; nearest metal In at 3.12 Å", "moved_from_there_Å": 0.42, "spin_in_s,_p_and_d": {"r²SCAN": "-0.001 -0.002 0.000", "LAK": "-0.001 -0.003 0.000", "HSE06": "-0.001 -0.002 0.000"}, "isotropic_coupling_MHz": {"r²SCAN": -21.3, "LAK": -37.0, "HSE06": -22.2}, "principal_values_MHz": {"r²SCAN": [-19.4, -20.8, -23.6], "LAK": [-34.5, -35.9, -40.5], "HSE06": [-20.1, -22.0, -24.5]}}, {"nucleus": "¹¹⁵In of atom 27", "neighbours": "O at 2.09, 2.10, 2.17, 2.22, 2.23 and 2.62 Å; nearest metal Zn at 2.97 Å", "from_the_defect_Å": 5.44, "in_the_perfect_film": "O at 2.09, 2.11, 2.21, 2.22, 2.22 and 2.51 Å; nearest metal Zn at 2.94 Å", "moved_from_there_Å": 0.09, "spin_in_s,_p_and_d": {"r²SCAN": "0.002 0.000 0.000", "LAK": "0.002 0.001 0.000", "HSE06": "0.002 0.000 0.000"}, "isotropic_coupling_MHz": {"r²SCAN": 69.8, "LAK": 54.7, "HSE06": 58.4}, "principal_values_MHz": {"r²SCAN": [68.9, 68.9, 71.6], "LAK": [53.6, 53.7, 56.8], "HSE06": [57.3, 57.4, 60.3]}}], "ESR_pattern's_standard_deviation_mT": {"whole": {"r²SCAN": 422.8, "LAK": 452.7, "HSE06": 463.8}, "without_the_nucleus_that_adds_most": {"r²SCAN": 15.5, "LAK": 12.5, "HSE06": 13.4}}, "run_times": ["r²SCAN single point with spin, and hyperfine couplings, in VASP (167 atoms): 1,522 s on 16 vCPUs (Intel Xeon).", "LAK single point with spin, and hyperfine couplings, in VASP (167 atoms): 2,420 s on 16 vCPUs (Intel Xeon).", "HSE06 single point with spin, and hyperfine couplings, in VASP (167 atoms): 4,105 s on 32 vCPUs (AMD EPYC)."]}